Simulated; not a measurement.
{"formula": "Cs2LiNp3O12", "space_group": "R-3m", "property": "spin–orbit splittings at the band edges", "method": {"name": "r²SCAN with spin–orbit coupling", "program": "dft", "known_error": "In our tests on 11 semiconductors with no atom heavier than tellurium, r²SCAN's split-off energies were typically 5% under the measured ones (in Carrier and Wei, arXiv:cond-mat/0403409), while its gaps are usually too narrow, and its spin splittings have had only one test against measurement (Sakano et al., arXiv:1205.3005)."}, "notes": ["The bands, and so the gap, were made self-consistent with spin–orbit coupling, with no atom moved.", "The crystal has an inversion, which with time reversal keeps every level twofold, so no band's spins are split.", "Coordinates of k are in the reciprocal axes of the conventional cell.", "The remaining notes are on the crystal's structure and ground state.", "Where empty 5f levels set the gap, that in r²SCAN can be far narrower than a hybrid functional's, and we haven't tested it against measurement.", "With spin–orbit coupling a gap in r²SCAN is usually too narrow, so it needn't be nearer the real one than the gap without."], "values": {"r²SCAN_gap_without_the_coupling_eV": 1.14, "r²SCAN_gap_with_the_coupling_eV": 0.75, "valence_top_at": "Γ", "conduction_bottom_at": "near k = (0, 0, 0.94)", "valence_spin_splitting_meV": 0, "valence_spin_splitting_coefficient_α_eV_Å": 0, "conduction_spin_splitting_meV": 0, "conduction_spin_splitting_coefficient_α_eV_Å": 0}, "structure": {"cell": {"a": 7.902, "c": 17.429}, "sites": [["Cs", "6c", 0, 0, 0.3764], ["Li", "3a", 0, 0, 0], ["Np", "9d", 0.5, 0, 0.5], ["O", "18h", 0.1291, 0.8709, 0.1922], ["O", "18h", 0.1279, 0.8721, 0.9327]], "relaxed_in": "r²SCAN", "starting_structure": "a calculated one from the Alexandria database"}, "ground_state": {"method": "r²SCAN", "program": "dft", "energy_above_hull_meV_per_atom": 18, "magnetic_order": "none"}, "notes_on_the_results": {"notes": ["Without the coupling, neither edge is a threefold level that lies clear of the other bands, so no split-off energy is given."]}, "run_times": {"this_property": ["r²SCAN+SOC single point with band energies (18 atoms, 3×3×3 k-mesh, with a search for the band edges over many further k-points): 1.7 min on 16 vCPUs (AMD EPYC)."]}}